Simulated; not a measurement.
{"formula": "AgInI2", "space_group": "C2/m", "property": "relaxed structure and formation energy", "method": {"name": "r²SCAN+rVV10", "program": "our DFT code"}, "notes": ["A learned potential took the relaxation's first steps, and DFT finished it. No distortion of lower symmetry was looked for, except any that an order of spins or orbitals brings, so the crystal may be unstable against one.", "The values with spin–orbit coupling rest on a further run, with no atom moved. All the others leave it out. In our tests on six compounds, our DFT code and VASP differed by 0.01 eV per atom on average in the coupling's effect on the formation energy.", "The hull is built from a list of measured and predicted phases of these elements, in the same method. Most of those were relaxed by a learned potential and then loosely by DFT, which in a few left the potential's cell as it was.", "In our tests the cohesive energies of 22 transition metals missed by 0.4 eV per atom on average, and a compound carries its elements' errors in proportion.", "A label such as I1 counts that element's sites, in the structure's order.", "The formation energy is relative to fcc Ag, fcc In and solid I₂.", "r²SCAN+rVV10 puts Cu's and Ag's filled d levels too high, so such a compound's gap is typically 1 to 2 eV too narrow, and can close."], "structure": {"cell": {"a": 16.354, "b": 4.685, "c": 8.879, "beta": 119.96}, "sites": [["Ag", "4i", 0.0985, 0, 0.1314], ["In", "4i", 0.3888, 0, 0.4849], ["I", "4i", 0.0417, 0, 0.7696], ["I", "4i", 0.2889, 0, 0.7316]], "relaxed_in": "r²SCAN+rVV10", "before_relaxation": {"source": "a calculated one from the Alexandria database", "space_group": "C2/m", "cell": {"a": 17.043, "b": 4.715, "c": 8.878, "beta": 118.17}, "sites": [["Ag", "4i", 0.0982, 0, 0.1164], ["In", "4i", 0.3791, 0, 0.4715], ["I", "4i", 0.0282, 0, 0.7518], ["I", "4i", 0.2928, 0, 0.7467]]}}, "values": {"formation_energy_eV_per_atom": -0.356, "energy_above_hull_meV_per_atom": 84, "cohesive_energy_eV_per_atom": 2.54, "band_gap_eV": 1.9, "gap_is_direct": true, "least_direct_gap_eV": 1.9, "density_g_per_cm3": 5.37, "volume_Å3_per_atom": 36.83, "magnetic_order": "none", "formation_energy_with_spin_orbit_eV_per_atom": -0.341, "band_gap_with_spin_orbit_eV": 1.83, "least_direct_gap_with_spin_orbit_eV": 1.83, "dimensions_of_bonding": 3, "is_polar": false, "nearest_neighbours_Å": {"Ag–I": 2.84, "In–I": 3.32}, "neighbours": {"Ag": "4 I (1 at 2.84, 2 at 2.85 and 1 at 2.86 Å) and 1 Ag at 2.88 Å [AgI₄ tetrahedron, angles 105 to 119°]", "In": "7 I at 3.32 to 3.80 Å and 1 In at 3.51 Å", "I1": "2 Ag at 2.84 and 2.86 Å (61° apart) and 4 In (2 at 3.44 and 2 at 3.80 Å)", "I2": "2 Ag at 2.85 Å (111° apart) and 3 In (1 at 3.32 and 2 at 3.47 Å)"}, "lowest_mixture_of_other_formulas": [{"formula": "In2I3", "space_group": "P2_12_12_1", "share_of_atoms": 0.417, "formation_energy_eV_per_atom": -0.566, "structure_is_by_analogy": true}, {"formula": "InI3", "space_group": "C2/m", "share_of_atoms": 0.333, "formation_energy_eV_per_atom": -0.614, "structure_is_by_analogy": true}, {"formula": "Ag", "share_of_atoms": 0.25}], "energy_above_that_mixture_meV_per_atom": 84}, "notes_on_the_results": {"notes": ["Through its 4 I, Ag shares edges with 1 Ag and 3 In, and corners with 2 Ag (Ag–I–Ag 111°) and 8 In. Through its 7 I, In shares faces with 3 In, edges with 3 Ag and 4 In, and corners with 8 Ag.", "Another structure of this formula, one from the Materials Project in space group P4/mmm, lies 186 meV per atom above the crystal.", "No moments survive from a start with parallel spins.", "The band gap is direct, at the zone-boundary point k = (1, 0, 0). Here k is in the reciprocal axes of the conventional cell."], "on_the_method": {"known_error": "On compounds with a large volume per atom in our tests, it missed measured formation enthalpies by 0.06 eV per atom and volumes by 1.7% on average. Its competing phases and elements may have used any of our builds. Put on one zero, their energies agreed within 0.13 meV per atom in nine of ten, but about one magnetic run in fifty ended in another state."}}, "run_times": {"relaxation_and_ground_state": ["The learned potential PET-MAD, first guess at the structure, which DFT may not use (8 atoms): 12 s on 4 vCPUs (AMD EPYC).", "Our DFT code, r²SCAN+rVV10 single point, 2 runs (8 atoms): 8 s (24 k-points) and 10 s (36 k-points, spin-polarised) on 4 vCPUs.", "Our DFT code, r²SCAN+rVV10 relaxation, 2 runs (8 atoms): 10 s (36 k-points, 10 steps) and 22 s (135 k-points, 7 steps) on 16 vCPUs.", "Our DFT code, r²SCAN+rVV10 single point with band energies (8 atoms, 36 k-points, bands at 91 k-points): 11 s on 16 vCPUs (Intel Xeon).", "Our DFT code, r²SCAN+rVV10 single point with band energies (8 atoms, 36 k-points, bands at 29 k-points): 10 s on 4 vCPUs (AMD EPYC).", "Our DFT code, r²SCAN+rVV10+SOC single point with band energies (8 atoms, 24 k-points, bands at 11 k-points): 10 s on 16 vCPUs (Intel Xeon).", "Together these used 17 vCPU-minutes."]}}